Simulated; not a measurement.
{"formula": "K3MgIr2O9", "space_group": "P6_3/mmc", "property": "electric field gradients and quadrupole couplings", "method": {"name": "r²SCAN", "program": "dft", "known_error": "These runs use the DFT code's usual PAW data, as the ground state did."}, "notes": ["The gradients are for atoms at rest. Vzz is the tensor's principal value of largest size. A coupling is the size of eQVzz/h, for the isotope's tabulated quadrupole moment Q (Stone, IAEA, INDC(NDS)-0833, 2021). A site's number counts its element's sites in the structure's order.", "Spin–orbit coupling is left out, which can move the gradients at and beside Ir. In our tests it moved some heavy elements' by next to nothing, and Bi's in Bi₂Se₃ by over half.", "The gradient at Ir depends on how its open d shell is filled, which spin–orbit coupling, left out here, can change. In our tests on four salts of Fe with nearly degenerate d orbitals, the splittings were mostly 1.6 to 3 times too large.", "The remaining notes are on the crystal's structure and ground state.", "Without a U, r²SCAN can turn an insulating oxide or halide with moments into a metal.", "The magnetic orders were compared without spin–orbit coupling, which is strong on Ir, and can change which is lowest.", "r²SCAN can give a metal moments that are too large, or that the real one lacks, and can choose the wrong order."], "caution": "The crystal's structure or ground state is in some doubt; see the notes after the results.", "structure": {"cell": {"a": 5.762, "c": 13.845}, "sites": [["K", "2b", 0, 0, 0.25], ["K", "4f", "1/3", "2/3", 0.1004], ["Mg", "2a", 0, 0, 0], ["Ir", "4f", "1/3", "2/3", 0.6483], ["O", "6h", 0.5251, 0.0502, 0.25], ["O", "12k", 0.1736, 0.3472, 0.5812]], "relaxed_in": "r²SCAN", "starting_structure": "a guess, made by putting other elements into another crystal's structure, and relaxing or resizing it with learned potentials"}, "values": {"sites": {"K1": {"Vzz_1e21_V_per_m2": 0.39, "asymmetry": 0.51, "isotope": "39K", "quadrupole_coupling_size_MHz": 0.562, "highest_NQR_line_MHz": 0.293}, "K2": {"Vzz_1e21_V_per_m2": 0.53, "asymmetry": 0.69, "isotope": "39K", "quadrupole_coupling_size_MHz": 0.766, "highest_NQR_line_MHz": 0.413}, "Mg": {"Vzz_1e21_V_per_m2": 0.59, "asymmetry": 0.27, "isotope": "25Mg", "quadrupole_coupling_size_MHz": 2.86, "highest_NQR_line_MHz": 0.845}, "Ir": {"Vzz_1e21_V_per_m2": -14.8, "asymmetry": 0.15, "Vzz_axis": "towards a neighbouring O", "isotope": "191Ir", "quadrupole_coupling_size_MHz": 292, "highest_NQR_line_MHz": 147}, "O1": {"Vzz_1e21_V_per_m2": -10.3, "asymmetry": 0.22, "isotope": "17O", "quadrupole_coupling_size_MHz": 6.36, "highest_NQR_line_MHz": 1.89}, "O2": {"Vzz_1e21_V_per_m2": 7.49, "asymmetry": 0.11, "isotope": "17O", "quadrupole_coupling_size_MHz": 4.63, "highest_NQR_line_MHz": 1.39}}}, "ground_state": {"method": "r²SCAN", "program": "dft", "energy_above_hull_meV_per_atom": 0, "magnetic_order": "antiferromagnetic", "kind_of_order_is_decided_in_this_method": false}, "notes_on_the_results": {"notes": ["Among the atoms of Ir, Vzz lies along 2 different directions.", "By Löwdin's projections in the DFT code, Ir's d orbitals hold 6.57 electrons, and dxy + dx²−y² − (dxz + dyz)/2 − dz² is −0.18, with z along the axis of Vzz. These counts move charge from anions to cations, so they compare only between sites with like neighbours, and to about 0.03 electron. A positive imbalance makes Vzz more positive, but uneven p orbitals, which aren't counted, often outweigh it.", "The gradient at Ir is less sure than the known error says.", "At K1, K2, Mg, O1 and O2, a coarser mesh of k-points may change the gradient by up to a quarter, or by 0.04 × 10²¹ V/m² where it is small.", "The gradients are those of the magnetic state, whose order, uneven filling of the orbitals or slight distortion can give a site a gradient or an asymmetry that the structure's symmetry forbids. Where it makes a site's atoms differ, the largest is given. Vzz runs from +7.19 to +7.49 at O2. An NQR line leaves out the hyperfine field of that order, which would split it.", "The remaining notes are on the crystal's structure and ground state.", "The magnetic order is undecided, since the states that were compared may fill their orbitals differently.", "In its magnetic order, a distortion strains the crystal by up to 0.5% and shifts atoms by up to 0.07 Å, which is averaged out in the structure that is given.", "We don't give the band gap with spin–orbit coupling, which is in doubt."]}, "run_times": {"this_property": ["r²SCAN single point with electric field gradients (60 atoms, 126 k-points, spin-polarised): 3.1 min on 16 vCPUs (Intel Xeon).", "r²SCAN single point with electric field gradients on a coarser k-mesh as a check (60 atoms, 60 k-points, spin-polarised): 44 s on 16 vCPUs (Intel Xeon).", "r²SCAN single point (60 atoms, 120 k-points, spin-polarised): 3.9 min on 16 vCPUs (Intel Xeon).", "Together these used 2.1 vCPU-hours."]}}